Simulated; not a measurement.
{"formula": "C11H11Br2N2Sb", "space_group": "P2_1/m", "property": "refractive index and optical absorption", "method": {"name": "r²SCAN+rVV10 by independent particles, moved to HSE06's gap, without excitons, local fields, phonons or spin–orbit coupling", "program": "dft", "known_error": "In our tests on three crystals of molecules or rare-gas atoms the refractive index was 6 to 9% too high, partly because their relaxed cells are denser than the measured ones."}, "notes": ["If p, d or f levels of Sb form a band edge, spin–orbit coupling mixes them, which can brighten a weak or forbidden transition, though not one that parity forbids.", "The onsets rest on HSE06's gap, which is too narrow in such crystals, and leave out excitons, which lower a real edge and so take back much of that error, or reverse it. In our two tests, that gap lay 0.3 and 0.4 eV above the measured edge of absorption.", "Coordinates of k are in the reciprocal axes of the conventional cell.", "The remaining notes are on the crystal's structure and ground state.", "In a crystal of molecules, the gap in r²SCAN+rVV10 was typically 35 to 45% narrower than by G₀W₀ in our tests."], "values": {"refractive_index_at_long_wavelengths": 1.94, "electronic_permittivity": 3.78, "refractive_index_at_589_nm": 2.04, "refractive_index_at_589_nm_by_polarisation": {"at 47° from c": 1.7, "at 40° from a": 2.07, "along b": 2.29}, "birefringence_at_long_wavelengths": 0.484, "birefringence_at_589_nm": 0.588, "abbe_number": 12, "onset_of_direct_absorption_at_1_per_μm_eV": 2.93, "onset_above_band_gap_eV": 0.12, "onset_of_direct_absorption_at_10_per_μm_eV": 3.76, "direct_absorption_at_589_nm_per_μm": 0, "efficiency_of_an_ideal_solar_cell_0.5_μm_thick_by_direct_absorption_percent": 4.1}, "structure": {"cell": {"a": 5.639, "b": 16.418, "c": 6.989, "beta": 97.15}, "sites": [["N", "4f", 0.1374, 0.1683, 0.1591], ["H", "2e", 0.1397, 0.25, 0.628], ["H", "4f", 0.0169, 0.5274, 0.2425], ["H", "4f", 0.0384, 0.6955, 0.2208], ["H", "4f", 0.291, 0.0611, 0.0814], ["H", "4f", 0.2969, 0.5391, 0.5856], ["H", "4f", 0.3138, 0.6885, 0.5717], ["C", "2e", 0.0682, 0.25, 0.7652], ["C", "4f", 0.0001, 0.5382, 0.7518], ["C", "4f", 0.0266, 0.7052, 0.7461], ["C", "4f", 0.1533, 0.0869, 0.1586], ["C", "4f", 0.1729, 0.5753, 0.6564], ["C", "4f", 0.1845, 0.6595, 0.6514], ["Sb", "2e", 0.3733, 0.25, 0.9793], ["Br", "4f", 0.4895, 0.6125, 0.2244]], "relaxed_in": "r²SCAN+rVV10", "starting_structure": "a measured one from the Crystallography Open Database"}, "ground_state": {"method": "r²SCAN+rVV10", "program": "dft", "energy_above_hull_meV_per_atom": 211, "magnetic_order": "none"}, "notes_on_the_results": {"notes": ["Every transition is moved up by 0.69 eV, which makes the least direct gap 2.86 eV, as in HSE06. The band gap in HSE06 is 2.80 eV, and without phonons nothing is absorbed between the two.", "The transition across r²SCAN+rVV10's least direct gap, at the zone-boundary point k = (0, 0, 0.5), is forbidden or nearly so: its Kane energy 2|p|²/m is under 0.01 eV. The first transition at that point whose mean Kane energy is 1 eV or more lies 1.16 eV higher.", "The polarisations' onsets lie close together: their spread, from where one reaches 1 per μm to where all do, is 0.07 eV.", "Up to 10 eV, the mean ε₂, smoothed by 0.1 eV, has 7 peaks, of which the lowest in energy and the most prominent are 0.62 at 3.1 eV, 4.0 at 4.1 eV, 4.7 at 5.1 eV and 4.6 at 6.8 eV.", "Sunlight (AM1.5G) offers 3.1 mA/cm² above the band gap of 2.80 eV, of which a film 500 nm thick on a mirror, with no reflection at its front, absorbs 1.8 by direct transitions. With only the radiative loss of a perfect absorber with that gap, a film's efficiency would be 4.1%."]}, "run_times": {"this_property": ["HSE06 single point with band energies (54 atoms, 16 k-points, bands at 5 k-points): 56 s on 32 vCPUs (AMD EPYC).", "r²SCAN+rVV10 single point with independent-particle optics (54 atoms, 30 k-points, 239 bands, k·p interpolation between the k-points): 53 s on 16 vCPUs (Intel Xeon).", "r²SCAN+rVV10 single point with independent-particle optics (54 atoms, 30 k-points, 1 k-point for the optics, 73 empty bands): 30 s on 16 vCPUs (AMD EPYC).", "Together these used 52 vCPU-minutes."]}}